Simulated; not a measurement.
{"formula": "YAu4In", "space_group": "P4/mmm", "property": "plasma frequency and Fermi velocity", "method": {"name": "r²SCAN", "program": "The DFT code and BoltzTraP2 26.3.1", "known_error": "In our tests on 28 metals, its plasma frequencies missed the measured ones by 13% in the median and were mostly too high, most of all in the magnets Fe and FeSn, at 1.7 and 2.6 times the measured."}, "notes": ["The sums over the Fermi surface are at 300 K, without spin–orbit coupling. The plasma frequency is Drude's, unscreened. All electrons are taken to have one mean free path λ, which isn't calculated. Correlations that make electrons heavier are left out."], "caution": "Some of these results are doubtful; see the notes after them.", "structure": {"cell": {"a": 3.691, "c": 8.911}, "sites": [["Y", "1a", 0, 0, 0], ["Au", "2g", 0, 0, 0.3373], ["Au", "2h", 0.5, 0.5, 0.1714], ["In", "1d", 0.5, 0.5, 0.5]], "relaxed_in": "r²SCAN", "starting_structure": "a calculated one from the Alexandria database"}, "values": {"plasma_frequency_eV": 5.87, "rms_fermi_velocity_1e5_m_per_s": 8.43, "resistivity_times_mean_free_path_1e-16_ohm_m2": 12.9, "lowest_plasma_frequency_eV": 5.35, "highest_plasma_frequency_eV": 6.11, "resistivity_times_mean_free_path_along_best_axis_1e-16_ohm_m2": 12.5, "resistivity_times_mean_free_path_along_worst_axis_1e-16_ohm_m2": 13.8}, "ground_state": {"method": "r²SCAN", "program": "dft", "energy_above_hull_meV_per_atom": 90, "magnetic_order": "none"}, "notes_on_the_results": {"notes": ["The plasma frequency is 6.11 eV in the ab plane and 5.35 along c, with a root mean square of 5.87. On their own k-mesh, these sums have 0.38 states per eV and atom at the Fermi level.", "The resistivity times λ is 12.5 × 10⁻¹⁶ Ω m² in the ab plane and 13.8 along c, with a harmonic mean of 12.9.", "A check of the slopes at some points suggests that the interpolation makes the plasma frequency about 4% too low.", "The remaining notes are on the crystal's structure and ground state.", "The crystal's relaxation began in space group P-1 with 6 atoms in the primitive cell, and ended within 0.03 Å of the higher symmetry of space group P4/mmm."]}, "run_times": {"this_property": ["r²SCAN single point with band energies, 23 runs (6 atoms, 384 k-points): from 8 s (bands at 320 k-points) to 44 s (bands at 1,376 k-points) on 16 vCPUs, summing to 9.8 min.", "BoltzTraP2, band interpolation and Boltzmann transport, 3 runs (6 atoms, 4 bands): from 10 s (296 irreducible k-points) to 30 s (2,270 irreducible k-points) on 4 vCPUs (AMD EPYC), summing to 51 s.", "BoltzTraP2, band interpolation and Boltzmann transport, 2 runs (6 atoms, 5 bands): 1.7 min (6,484 irreducible k-points) and 8.9 min (13,756 irreducible k-points) on 32 vCPUs.", "Together these used 8.3 vCPU-hours."]}}